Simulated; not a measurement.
{"formula": "Li2TeI6", "space_group": "R-3", "property": "spin–orbit splittings at the band edges", "method": {"name": "r²SCAN with spin–orbit coupling", "program": "dft", "known_error": "In our tests on 11 semiconductors with no atom heavier than tellurium, r²SCAN's split-off energies were typically 5% under the measured ones (in Carrier and Wei, arXiv:cond-mat/0403409), while its gaps are usually too narrow, and its spin splittings have had only one test against measurement (Sakano et al., arXiv:1205.3005)."}, "notes": ["The bands, and so the gap, were made self-consistent with spin–orbit coupling, with no atom moved.", "The crystal has an inversion, which with time reversal keeps every level twofold, so no band's spins are split.", "Coordinates of k are in the reciprocal axes of the conventional cell.", "The remaining notes are on the crystal's structure and ground state.", "The gap of a halide in r²SCAN+rVV10 is typically 25 to 35% too narrow, by our tests.", "With spin–orbit coupling a gap in r²SCAN+rVV10 is usually too narrow, so it needn't be nearer the real one than the gap without."], "values": {"r²SCAN_gap_without_the_coupling_eV": 2.18, "r²SCAN_gap_with_the_coupling_eV": 1.7, "valence_top_at": "near k = (0.03, 0.19, 0.08)", "conduction_bottom_at": "Γ", "valence_spin_splitting_meV": 0, "valence_spin_splitting_coefficient_α_eV_Å": 0, "conduction_spin_splitting_meV": 0, "conduction_spin_splitting_coefficient_α_eV_Å": 0}, "structure": {"cell": {"a": 7.284, "c": 20.431}, "sites": [["Li", "6c", 0, 0, 0.3326], ["Te", "3a", 0, 0, 0], ["I", "18f", -0.0002, 0.3365, 0.7502]], "relaxed_in": "r²SCAN+rVV10", "starting_structure": "a calculated one, made by putting other elements into a structure from the Materials Project or the Crystallography Open Database and relaxing it with the learned potential PET-OMat"}, "ground_state": {"method": "r²SCAN+rVV10", "program": "dft", "energy_above_hull_meV_per_atom": 0, "magnetic_order": "none"}, "notes_on_the_results": {"notes": ["Without the coupling, neither edge is a threefold level that lies clear of the other bands, so no split-off energy is given."]}, "run_times": {"this_property": ["r²SCAN single point, 2 runs (9 atoms): 11 s (50 k-points) and 19 s (5×5×5 k-mesh) on 4 vCPUs (Intel Xeon).", "r²SCAN single point with band energies, 2 runs (9 atoms, 50 k-points): 24 s (bands at 15 k-points) and 27 s (bands at 52 k-points) on 4 vCPUs (Intel Xeon).", "r²SCAN single point with band energies (9 atoms, 50 k-points, bands at 75 k-points): 20 s on 16 vCPUs (Intel Xeon).", "r²SCAN+SOC single point with band energies (9 atoms, 50 k-points, with a search for the band edges over many further k-points): 18 s on 16 vCPUs (Intel Xeon).", "Together these used 16 vCPU-minutes."]}}